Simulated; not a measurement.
{"formula": "Cs2Hg2Te2S", "space_group": "C2/m", "property": "relaxed structure and formation energy", "method": {"name": "r²SCAN+rVV10", "program": "dft"}, "notes": ["A learned potential took the relaxation's first steps, and DFT finished it. No distortion of lower symmetry was looked for, except any that an order of spins or orbitals brings, so the crystal may be unstable against one.", "The values with spin–orbit coupling rest on a further run, with no atom moved. All the others leave it out.", "The hull is built from a list of measured and predicted phases of these elements, in the same method. Most of those were relaxed by a learned potential and then loosely by DFT, which in a few left the potential's cell as it was.", "Our list of phases has no other structure of this formula, so none was compared.", "Without spin–orbit coupling, a narrow gap in r²SCAN+rVV10 of a compound of Sb, Te, Hg or Tl can be too wide as well as too narrow."], "structure": {"cell": {"a": 14.773, "b": 4.686, "c": 8.94, "beta": 122.93}, "sites": [["Cs", "4i", 0.4473, 0, 0.69], ["Hg", "4i", 0.1941, 0, 0.094], ["Te", "4i", 0.1847, 0, 0.739], ["S", "2a", 0, 0, 0]], "relaxed_in": "r²SCAN+rVV10", "before_relaxation": {"source": "a calculated one from the Alexandria database", "space_group": "C2/m", "cell": {"a": 15.294, "b": 4.763, "c": 9.205, "beta": 123.52}, "sites": [["Cs", "4i", 0.4467, 0, 0.6948], ["Hg", "4i", 0.1909, 0, 0.0879], ["Te", "4i", 0.1873, 0, 0.7464], ["S", "2a", 0, 0, 0]]}}, "values": {"formation_energy_eV_per_atom": -0.763, "energy_above_hull_meV_per_atom": 21, "cohesive_energy_eV_per_atom": 2.35, "band_gap_eV": 0.75, "gap_is_direct": false, "least_direct_gap_eV": 1.13, "density_g_per_cm3": 6.1, "volume_Å3_per_atom": 37.1, "magnetic_order": "none", "formation_energy_with_spin_orbit_eV_per_atom": -0.77, "band_gap_with_spin_orbit_eV": 0.66, "least_direct_gap_with_spin_orbit_eV": 1.05, "dimensions_of_bonding": 3, "is_polar": false, "nearest_neighbours_Å": {"Hg–S": 2.51, "Hg–Te": 2.83, "Cs–S": 3.38}, "neighbours": {"Cs": "2 S at 3.38 Å (88° apart) and 5 Te (2 at 3.98, 2 at 4.04 and 1 at 4.14 Å)", "Hg": "1 S at 2.51 Å and 3 Te (2 at 2.83 and 1 at 3.10 Å) [HgSTe₃ tetrahedron, angles 102 to 117°]", "Te": "3 Hg (2 at 2.83 and 1 at 3.10 Å) and 5 Cs (2 at 3.98, 2 at 4.04 and 1 at 4.14 Å)", "S": "2 Hg at 2.51 Å (180° apart) and 4 Cs at 3.38 Å"}, "shortest_distances_of_other_pairs_Å": {"Hg–Hg": 3.75}, "lowest_mixture_of_other_formulas": [{"formula": "Cs2HgTe2", "space_group": "Ibam", "share_of_atoms": 0.357, "formation_energy_eV_per_atom": -0.955, "structure_is_from": "our own calculations"}, {"formula": "Cs2Hg3S4", "space_group": "Ibam", "share_of_atoms": 0.321, "formation_energy_eV_per_atom": -0.75, "structure_is_from": "the Materials Project"}, {"formula": "Cs2Hg3Te4", "space_group": "Ibam", "share_of_atoms": 0.321, "formation_energy_eV_per_atom": -0.629, "structure_is_by_analogy": true}], "energy_above_that_mixture_meV_per_atom": 21}, "notes_on_the_results": {"notes": ["Through its 3 Te and 1 S, Hg shares edges with 2 Hg, and corners with 3 Hg (Hg–Te/S–Hg 112 to 180°). That count leaves out Cs.", "The formation energy is relative to bcc Cs, solid Hg, trigonal Te and orthorhombic S₈.", "No moments survive from a start with parallel spins.", "The band gap is indirect, from Γ to the zone-boundary point k = (1, 0, 0). The least direct gap lies at a point near k = (0.95, 0, −0.15). Here k is in the reciprocal axes of the conventional cell."], "on_the_method": {"known_error": "On compounds with a large volume per atom in our tests, it missed measured formation enthalpies by 0.06 eV per atom and volumes by 1.7% on average. Its competing phases and elements may have used any of our builds. Put on one zero, their energies agreed within 0.13 meV per atom in nine of ten, but about one magnetic run in fifty ended in another state."}}, "run_times": {"relaxation_and_ground_state": ["The learned potential PET-MAD, first guess at the structure, which DFT may not use (7 atoms): 19 s on 4 vCPUs (AMD EPYC).", "r²SCAN+rVV10 single point, 3 runs (7 atoms): from 7 s (45 k-points, spin-polarised) to 12 s (192 k-points) on 4 vCPUs, summing to 28 s.", "r²SCAN+rVV10 relaxation, 2 runs (7 atoms): 12 s (72 k-points, 8 steps) and 16 s (144 k-points, 4 steps) on 16 vCPUs (Intel Xeon).", "r²SCAN+rVV10 single point with band energies (7 atoms, 108 k-points, bands at 156 k-points): 9 s on 16 vCPUs (Intel Xeon).", "r²SCAN+rVV10 single point with band energies, 3 runs (7 atoms, 108 k-points): from 10 s to 14 s (both of those: bands at 10 k-points) on 4 vCPUs (AMD EPYC), summing to 38 s.", "r²SCAN+rVV10+SOC single point with band energies (7 atoms, 48 k-points, bands at 11 k-points): 6 s on 16 vCPUs (AMD EPYC).", "Together these used 17 vCPU-minutes."]}}